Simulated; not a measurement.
{"step": "CH2CHCH2* → CH2CCH2* + H*", "face": "Ir(111)", "about": "Part of a network of reactions for the thermal atomic layer deposition of Ir on itself. The slab was cut from the crystal at rev-vdW-DF2's lattice (a = 3.859 Å), and is 11.1 Å thick, with its lowest 67% of atoms held. In rev-vdW-DF2's tests of this slab with Cl, CO and an adatom, a finer k-mesh than the energies' moved an energy of adsorption by up to 0.02 eV (1.0%), a wider cell (where the site was the same) by 0.05 eV (2.3%), and more held layers by 0.06 eV (2.9%), where the percentages are of those energies' mean size.", "method": "Plane-wave PAW DFT in our DFT code. rev-vdW-DF2 made the structures and vibrations, from starts that learned potentials proposed, and r²SCAN+rVV10, optB88-vdW and RPBE are single points on those structures. optB88-vdW is close kin to rev-vdW-DF2, so their agreement shows little, and RPBE has no dispersion, so it binds large fragments too weakly. A star marks what is adsorbed. Each fragment is alone in its cell on a clean face, where a film that grows is crowded and rough. Energies are electronic, with no zero-point energy unless they say so. The slab is Ir96, with its lowest 64 atoms held, in a cell of 1.03 nm² by 27.5 Å, with a dipole correction. Its k-mesh is 2×2 shifted for structures and 3×3 shifted for energies, which are extrapolated from a Gaussian smearing of 0.2 eV. Each energy had a search for lower electronic states. rev-vdW-DF2's also tested for a magnet, and the other methods have spin only where it found one. Wavenumbers are with the slab held still, so by the reduced mass the stretch of a bond to one of its atoms is too low, by up to about half where that atom is much the lighter. Reactants and products are each at their lowest found, and apart, from runs that aren't among those timed here. Atoms count as bonded within 1.22 times the sum of their covalent radii plus 0.1 Å, and hollows of different stacking aren't told apart.", "search": "The learned potential PET-MAD began 18 scans and 40 guesses with the bonds half made, and refined the lowest, which it also tried at 24 other places. Another learned potential climbed from 32 copies of the lowest tops. DFT tried 1 of the lowest paths, and a lower one may exist. Moves between sites and conformers are taken to be faster than the step. One calculator jumped between all these structures, which is the likely cause of any warning on its trajectory's energy.", "known_errors": ["Against 15 barriers of small molecules on Ru, Rh, Ir and NiAl, derived from measurements (three are those of functionals that match molecular beams, one of them RPBE), the mean absolute error was 0.41 eV (46% of the mean size) in rev-vdW-DF2, 0.50 (55%) in r²SCAN+rVV10, 0.35 (39%) in optB88-vdW and 0.16 (18%) in RPBE. On average rev-vdW-DF2 put the 7 from the gas 0.56 eV (77%) too low, the 5 splittings on the surface 0.29 eV (31%) too low and the 3 recombinations 0.28 eV (22%) too high. In rev-vdW-DF2, 29 differences between them of over 0.2 eV (0.87 on average) were 58% off, and 86% had the right sign. So rev-vdW-DF2 missed our pass mark (0.2 eV and 25%, with differences under 50% off and 85% right in sign). RPBE met it. Trends between faces are barely tested. No measured case had a halogen, a precursor or a large ligand, or was on Mo or a silicide.", "A random 162 steps were searched again on PET-MAD alone, about three times as hard and from another seed. In rev-vdW-DF2 its top was over 0.1 eV lower (about 14% of a typical barrier) in 24, and that much higher in 11. Only 10 of the lower ones were converged saddles that lead to the products, and those were at most 0.5 eV lower.", "As a test of the program alone, VASP made r²SCAN+rVV10 single points on the same structures for 1099 steps of smaller fragments without spin. Its barriers differed from our DFT code's by a mean 0.004 eV (0.6% of their mean size), and by at most 0.03."], "outcome": "The top is a saddle that was converged on DFT's forces, with a negative curvature along its mode. DFT relaxations from its two sides gave the structures before and after it. Those could stop at 0.05 eV/Å, so either may be a shelf and no true minimum.", "top_above_the_reactants_eV": {"rev-vdW-DF2": 0.4, "r²SCAN+rVV10": 0.35, "optB88-vdW": 0.51, "RPBE": 0.49, "range": "0.16 eV, 37% of their mean size (0.16 eV without RPBE)"}, "reaction_energy_eV": {"rev-vdW-DF2": -0.05, "r²SCAN+rVV10": -0.11, "optB88-vdW": 0.02, "RPBE": 0.02, "range": "0.13 eV, of values near zero (0.13 eV without RPBE)", "signs": "too near zero to tell"}, "rates": {"about": "By transition-state theory, at kT/h over the highest in free energy of the top and the two sides, with no tunnelling, diffusion or count of equivalent paths. Where two fragments meet, a constant is per site, and is to be multiplied by both coverages. The adsorbate's atoms vibrate harmonically on a rigid slab, with imaginary modes and those under 50 cm⁻¹ raised to that, which understates the entropy of what is loosely bound.", "°C": [200, 300, 400], "forward": {"rev-vdW-DF2_zero_point_change_to_the_top_eV": -0.14, "rev-vdW-DF2_prefactor_over_the_top_at_300_°C_per_s": "2.3e+12", "log10_rate_constant_per_s": {"rev-vdW-DF2": [9.6, 10.1, 10.5], "r²SCAN+rVV10": [10.1, 10.6, 10.9], "optB88-vdW": [8.5, 9.2, 9.7], "RPBE": [8.7, 9.3, 9.8], "range": [1.6, 1.4, 1.2], "range_without_RPBE": [1.6, 1.4, 1.2]}}, "backward": {"rev-vdW-DF2_zero_point_change_to_the_top_eV": -0.01, "rev-vdW-DF2_prefactor_over_the_top_at_300_°C_per_s": "5.2e+12", "log10_rate_constant_per_s": {"rev-vdW-DF2": [8.0, 8.9, 9.5], "r²SCAN+rVV10": [7.9, 8.8, 9.4], "optB88-vdW": [7.7, 8.6, 9.2], "RPBE": [7.9, 8.8, 9.4], "range": [0.3, 0.3, 0.3], "range_without_RPBE": [0.3, 0.3, 0.3]}}}, "in_rev-vdW-DF2": {"apart": {"CH2CHCH2*": "C to 1 Ir (×2)", "CH2CCH2*": "C to 1 Ir (×2); C to 2 Ir", "H*": "H to 1 Ir"}, "along_the_path": {"before": {"eV_against_the_top_on_the_structures_mesh": -0.39, "parting_C4–H5_Å": 1.11, "bonded": "C to 1 Ir (×2)"}, "top": {"eV_against_the_top_on_the_structures_mesh": 0.0, "parting_C4–H5_Å": 1.49, "bonded": "C to 1 Ir (×2); C to 3 Ir; H to 1 Ir"}, "after": {"eV_against_the_top_on_the_structures_mesh": -0.39, "parting_C4–H5_Å": 2.67, "bonded": "C to 1 Ir (×2); C to 3 Ir; H to 2 Ir"}}, "at_the_top": {"bonds_to_the_slab_Å": {"C1–Ir(s)": [2.13], "C4–Ir(s)": [2.11, 2.45, 2.46], "H5–Ir(s)": [1.67], "C6–Ir(s)": [2.13]}, "own_bonds_Å": {"C1–H2": 1.09, "C1–H3": 1.1, "C1–C4": 1.45, "C4–C6": 1.45, "C6–H7": 1.09, "C6–H8": 1.1}, "bader_charge_e": -0.14, "bader_charges_e": {"C1": -0.09, "H2": 0.05, "H3": 0.04, "C4": -0.18, "H5": 0.03, "C6": -0.09, "H7": 0.05, "H8": 0.04}, "work_function_eV": {"clean": 5.75, "with_it": 4.96}, "d_band_centre_of_the_bonded_atoms_when_clean_eV": -2.13, "largest_move_of_a_slab_atom_Å": 0.19, "wavenumbers_cm-1": "773i 95 214 238 410 429 459 573 584 733 751 921 925 971 979 1112 1254 1403 1411 1889 2982 2984 3059 3060", "structure_Å": "C1 0.00 0.00 2.16; H2 -0.80 -0.70 2.44; H3 0.06 0.88 2.81; C4 1.27 -0.58 1.78; H5 1.29 -2.07 1.86; C6 2.54 0.02 2.15; H7 3.34 -0.67 2.44; H8 2.48 0.91 2.79; Ir(s) -0.14 0.47 0.09; Ir(s) 1.29 -1.97 0.19; Ir(s) 2.70 0.47 0.07"}}, "run_times": ["a search for a fragment's poses with the learned potential PET-MAD (104 atoms): 536 s on 16 vCPUs (AMD EPYC).", "a search for a step's saddles with the learned potential PET-MAD (104 atoms): 1,546 s on 16 vCPUs (Intel Xeon).", "rev-vdW-DF2 search for a saddle and its ends in our DFT code, with the learned potential PET-MAD choosing the steps (104 atoms): 936 s on 16 vCPUs (AMD EPYC).", "rev-vdW-DF2 relaxation of a slab in our DFT code (96 atoms): 58 s on 16 vCPUs (AMD EPYC).", "rev-vdW-DF2 single point on a slab in our DFT code, with a search for lower electronic states, 3 runs (96 to 104 atoms): 30 to 703 s each on 16 vCPUs (AMD EPYC).", "r²SCAN+rVV10 single point on a slab in our DFT code, with a search for lower electronic states, 2 runs (96 to 104 atoms): 206 to 339 s each on 16 vCPUs (AMD EPYC).", "optB88-vdW single point on a slab in our DFT code, with a search for lower electronic states, 2 runs (96 to 104 atoms): 52 to 103 s each on 16 vCPUs (AMD EPYC).", "RPBE single point on a slab in our DFT code, with a search for lower electronic states, 2 runs (96 to 104 atoms): 39 to 97 s each on 16 vCPUs (AMD EPYC).", "searches for saddles and their ends with a learned potential, and not DFT (104 atoms): 6 s on one shared H100.", "rev-vdW-DF2 force constants of an adsorbate by finite differences in our DFT code, 2 runs (104 atoms): 815 to 922 s each on 16 vCPUs (AMD EPYC)."]}